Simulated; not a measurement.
{"formula": "Na4CePu3S8", "space_group": "R-3m", "property": "effective masses", "method": {"name": "r²SCAN without spin–orbit coupling or phonons, as the bare bands' conductivity masses, averaged over each edge's carriers at 300 K", "program": "The DFT code and BoltzTraP2 26.3.1"}, "notes": ["A carrier's mass is the harmonic mean over directions.", "The distance to the next band is the least at one k-point, among the states within 0.1 eV of the edge.", "A density-of-states mass is that of one band with both spins which would hold as many carriers.", "The moments are held in their order, which a real crystal may have lost at 300 K. Another order, even of nearly the same energy, can halve or double a heavy mass.", "Values are capped at 50 mₑ. A heavier mass is only rough, and the interpolation's noise can make it far too light.", "The calculated cell is nearly 4 copies of a smaller one. That folds the bands, so the next band can be the same one, brought from another wavevector.", "In reality an actinide's 5f bands are much changed by spin–orbit coupling and by correlation, which are left out, so the figures for any edge that is made of them are only a rough guide.", "The remaining notes are on the crystal's structure and ground state.", "r²SCAN leaves the 4f electron of trivalent Ce at the Fermi level, which can make an insulator a metal. A partly filled 4f shell has several states in r²SCAN, and a calculation can end in one that is up to 0.1 eV per atom above the lowest.", "A partly filled 5f shell has several states in r²SCAN, and a calculation can end in one that is up to 0.1 eV per atom above the lowest, with another gap and another ranking of the magnetic orders.", "r²SCAN puts the filled 5f levels of plutonium too high and the empty ones too low, so the real gap may be much wider than r²SCAN's.", "r²SCAN can choose the wrong magnetic order, or give one to a crystal that really has none."], "caution": "Some of these results are doubtful; see the notes after them.", "structure": {"cell": {"a": 8.219, "c": 19.771}, "sites": [["Na", "3a", 0, 0, 0], ["Na", "9e", 0.5, 0, 0], ["Ce", "3b", 0, 0, 0.5], ["Pu", "9d", 0.5, 0, 0.5], ["S", "6c", 0, 0, 0.2429], ["S", "18h", 0.1652, 0.8348, 0.089]], "relaxed_in": "r²SCAN", "starting_structure": "a calculated one from the Alexandria database"}, "values": {"electron_mass_mₑ": 16, "electron_masses_by_direction_mₑ": {"in the ab plane": 12, "along c": "over 50"}, "electron_density_of_states_mass_mₑ": 14, "effective_density_of_conduction_states_at_300_K_per_cm3": 1.3e+21, "distance_to_the_next_conduction_band_of_its_spin_eV": 0.0, "distance_to_the_conduction_bottom_of_the_other_spin_eV": 0.96, "hole_mass_mₑ": "over 50", "hole_masses_by_direction_mₑ": {"in the ab plane": "over 50", "along c": "over 50"}, "hole_density_of_states_mass_mₑ": 15, "effective_density_of_valence_states_at_300_K_per_cm3": 1.4e+21, "distance_to_the_next_valence_band_of_its_spin_eV": 0.46, "distance_to_the_valence_top_of_the_other_spin_eV": 2.18}, "ground_state": {"method": "r²SCAN", "program": "dft", "energy_above_hull_meV_per_atom": 0, "magnetic_order": "ferromagnetic", "kind_of_order_is_decided_in_this_method": false}, "notes_on_the_results": {"notes": ["Electrons: 12.0 mₑ in the ab plane and 54 along c, with a harmonic mean of 16.3. Their density-of-states mass, that of one band with both spins which would hold as many carriers as all their valleys do, is 14.2 mₑ. At the edge's own wavevector, the next band of its spin lies 0.05 eV higher. Among the states within 0.1 eV of the edge, that vertical distance falls to zero. The other spin's edge lies about 0.96 eV higher.", "Holes: 210 mₑ in the ab plane and 2400 along c, with a harmonic mean of 300. Their density-of-states mass, that of one band with both spins which would hold as many carriers as all their valleys do, is 14.6 mₑ. At the edge's own wavevector, the next band of its spin lies 0.50 eV lower. Among the states within 0.1 eV of the edge, that vertical distance falls to about 0.46 eV. The other spin's edge lies about 2.18 eV lower.", "The gap of these bands, 0.35 eV, is well under HSE06's, 2.36, so their edges may be other states than the real ones, or have other shapes.", "The conduction band may be cerium's 4f, which r²SCAN misplaces.", "The remaining notes are on the crystal's structure and ground state.", "The ground state's moments on plutonium are the spins alone, without the orbital moments that spin–orbit coupling brings. The real moments on plutonium, and their order, may be quite different, or they may vanish.", "The magnetic order is undecided, since the lowest states are too close to rank with confidence."], "on_the_method": {"known_error": "We have no test on magnets or on bands as narrow as its electrons' and holes', whose masses depend strongly on the functional, and whose real carriers often hop as small polarons."}}, "run_times": {"this_property": ["r²SCAN single point with band energies, 5 runs (16 atoms, 128 k-points, spin-polarised): from 42 s (bands at 19 k-points) to 3.1 min (bands at 137 k-points) on 16 vCPUs, summing to 8.8 min.", "BoltzTraP2, band interpolation and Boltzmann transport (16 atoms, 12 bands, 379 irreducible k-points): 8 s on 4 vCPUs (AMD EPYC).", "Together these used 2.4 vCPU-hours."]}}